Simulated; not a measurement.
{"fragment": "SiHCl3", "formula": "SiHCl3", "covered_by": "PF3*, 5 in the cell, or 4.0 a nm²", "face": "tetragonal MoSi₂(112)", "about": "Part of a network of reactions for the thermal atomic layer deposition of MoSi2 on itself. The slab was cut from the crystal at rev-vdW-DF2's lattice (a = 3.215, c = 7.867 Å), and is 8.3 Å thick, with its lowest 57% of atoms held and Si outermost. In rev-vdW-DF2 it had the lowest surface energy of 19 endings of 9 low-index faces that aren't polar, each in its smallest cell, at chemical potentials midway between those of the film's equilibria with its two neighbouring solids. In rev-vdW-DF2's tests of this slab with Cl, CO and an adatom, a finer k-mesh than the energies' moved an energy of adsorption by up to 0.02 eV (1.8%), a wider cell (where the site was the same) by 0.03 eV (2.3%), and more held layers by 0.09 eV (7.4%), where the percentages are of those energies' mean size. Its outer atoms shift off their symmetric places, in patterns that lie within 0.02 eV a cell of one another. The film is taken to be this form of the crystal, though it may grow in another, or be amorphous.", "method": "Plane-wave PAW DFT in our DFT code. rev-vdW-DF2 made the structures and vibrations, from starts that learned potentials proposed, and r²SCAN+rVV10, optB88-vdW and RPBE are single points on those structures. optB88-vdW is close kin to rev-vdW-DF2, so their agreement shows little. RPBE has no dispersion, so it binds large fragments too weakly, to the slab and to each other. A star marks what is adsorbed. Energies are electronic, with no zero-point energy unless they say so. PET-MAD ran with D3 dispersion. The slab is Mo24Si60, with its lowest 48 atoms held, in a cell of 1.24 nm² by 30 Å, with a dipole correction. Its k-mesh is 2×2 shifted for structures and 3×3 for energies, which are extrapolated from a Gaussian smearing of 0.2 eV. Each energy had a search for lower electronic states. rev-vdW-DF2's also tested for a magnet, and the other methods have spin only where it found one. In a bond or a structure the slab's atoms are marked (s) and the layer's (l), and z is from the slab's highest atom under the layer alone. Atoms count as bonded within 1.22 times the sum of their covalent radii plus 0.1 Å, and hollows of different stacking aren't told apart. Wavenumbers are with the slab held still, so by the reduced mass the stretch of a bond to one of its atoms is too low, by up to about half where that atom is much the lighter. The layer is held still too, so the stretch of a heavy atom's bond to one of its light atoms can be several times too low. The layer's copies are spectators, and whatever the equation names is added to them. Every structure has that same count, which stay whole on the slab but are arranged anew, and its energy is taken against the layer alone, as its own search arranged it, which needn't be the lowest way. What is added can squeeze the spectators into the rest of a small cell, which can cost more than on a wide face at this coverage. Only a metal atom that is added, bare or in a complex, may bond to spectators, and not if one of its ligands is their like. Any other bond to one counts as another species, and so as another step. Whether such a layer would form, or last at a process's temperature, isn't tested here.", "the_layer_alone_in_rev-vdW-DF2": {"copies_by_their_bonds": {"P to 1 Si": 3, "P to 1 Mo and 1 Si": 2}}, "known_errors": ["Against 9 binding energies of H, O and small molecules on Ru, Rh and Ir, derived from measurements, the mean absolute error was 0.33 eV (29% of the mean size) in rev-vdW-DF2, 0.49 (43%) in r²SCAN+rVV10, 0.33 (29%) in optB88-vdW and 0.29 (25%) in RPBE. In rev-vdW-DF2, all of them were too strong. RPBE's error is mostly that of NH₃ and two alkanes, which it binds too weakly or not at all. In rev-vdW-DF2, 7 differences between them of over 0.2 eV (0.61 on average) were 25% off, and 100% had the right sign. So rev-vdW-DF2 missed our pass mark (0.2 eV and 25%, with differences under 50% off and 85% right in sign). Trends between faces are barely tested. No measured case had a halogen, a precursor or a large ligand, or was on Mo or a compound.", "That check is of clean faces. Among spectators only two values were checked, water's binding among O on Ru and CO's barrier to burning among O on Rh (with 0.44 of a layer, against the measured 0.5), and the mean absolute error was 0.18 eV (20% of the mean size) in rev-vdW-DF2, 0.33 (37%) in r²SCAN+rVV10, 0.18 (21%) in optB88-vdW and 0.27 (30%) in RPBE. These are too few for a pass.", "A lower arrangement may exist. A fragment that is no step's reactant has seldom had such a start.", "Of 161 random states and tops on covered faces, a search twice as long from another seed found one lower by over 0.1 eV for 29 (18%), by 1.12 eV at most, and only a higher one for 25. It found one for 1 of the 2 that had none.", "In 14 random cases with no spin in the narrower cells, VASP's r²SCAN+rVV10 gave the saddles' heights over their two ends within 0.008 eV of this program's on average (1.0% of their mean size), and 0.04 eV at worst."], "search": "The learned potential PET-MAD relaxed 56 starts, and then 32 changes to the lowest. The starts brought the free molecule down onto the layer or into a hole in it, or took its poses from the clean face, so a lower form may lie behind a barrier. Some were set aside, as a spectator broke up (8 starts); a spectator rose out of contact with the slab (7 starts); two spectators came within bonding distance (5 starts). Another learned potential relaxed the lowest again. DFT relaxed 6 of the proposed structures.", "reaction": "SiHCl3(g) → SiHCl3*", "its_energy_eV": {"covered": {"rev-vdW-DF2": -0.45, "r²SCAN+rVV10": -0.53, "optB88-vdW": -0.65, "RPBE": 0.56, "range": "1.21 eV, 221% of their mean size (0.20 eV without RPBE)", "signs": "differ, but only by RPBE's"}, "clean": {"rev-vdW-DF2": -0.4, "r²SCAN+rVV10": -0.41, "optB88-vdW": -0.5, "RPBE": 0.22}}, "rise_from_the_clean_face_eV": {"rev-vdW-DF2": -0.05, "r²SCAN+rVV10": -0.12, "optB88-vdW": -0.14, "RPBE": 0.33, "range": "0.47 eV, 294% of their mean size (0.09 eV without RPBE)", "signs": "differ, but only by RPBE's"}, "in_rev-vdW-DF2": {"bonded": "it lies clear of the slab", "bonded_on_the_clean_face": "no bond to the slab", "bonds_to_the_slab_Å": "none, and the nearest contact is 3.38 Å", "own_bonds_Å": {"Cl1–Si2": 2.04, "Si2–H3": 1.47, "Si2–Cl4": 2.04, "Si2–Cl5": 2.06}, "bader_charge_e": 0.01, "bader_charges_e": {"Cl1": -0.72, "Si2": 2.8, "H3": -0.61, "Cl4": -0.72, "Cl5": -0.74}, "work_function_eV": {"the_layer_alone": 4.44, "with_it": 4.53}, "wavenumbers_cm-1": "20 25 39 46 53 69 165 171 236 465 559 571 755 782 2248", "to_the_nearest_spectators_Å": ["Cl5–F(l) 3.17", "Cl5–F(l) 3.22", "Si2–F(l) 3.30"], "structure_Å": "Cl1 0.00 0.00 4.26; Si2 -1.32 -1.35 3.49; H3 -2.06 -0.77 2.35; Cl4 -2.61 -1.93 4.96; Cl5 -0.30 -3.00 2.81; F(l) -1.09 -6.07 2.70; F(l) 2.75 -1.98 2.77; F(l) -3.74 -3.09 2.06"}, "doubts": ["Some of these results are doubtful; see the notes after them."], "notes_on_the_results": {"doubts": ["In rev-vdW-DF2 1 of 6 starts of SiHCl3* didn't stay as they were. The lowest of those bonded to a spectator, or changed or pushed off one, 0.08 eV above the given state."]}, "run_times": ["a search for a fragment's layers with the learned potential PET-MAD (112 atoms): 2,084 s on 16 vCPUs (AMD EPYC).", "anneals by molecular dynamics, and relaxations with a learned potential, and not DFT (104 atoms): 115 s on one shared H100.", "relaxations with a learned potential, and not DFT, 2 runs (104 to 109 atoms): 2 s each on one shared H100.", "rev-vdW-DF2 relaxation of a slab in our DFT code, 11 runs (104 to 109 atoms): 227 to 593 s each on 16 vCPUs (AMD EPYC, Intel Xeon).", "rev-vdW-DF2 single point on a slab in our DFT code, with a search for lower electronic states, 4 runs (104 to 109 atoms): 39 to 393 s each on 16 vCPUs (AMD EPYC, Intel Xeon).", "a search for a fragment's poses with the learned potential PET-MAD (89 atoms): 430 s on 16 vCPUs (AMD EPYC).", "a search for a fragment's poses among spectators with the learned potential PET-MAD (109 atoms): 647 s on 16 vCPUs (AMD EPYC).", "r²SCAN+rVV10 single point on a slab in our DFT code, with a search for lower electronic states, 2 runs (104 to 109 atoms): 157 to 208 s each on 16 vCPUs (AMD EPYC).", "optB88-vdW single point on a slab in our DFT code, with a search for lower electronic states, 2 runs (104 to 109 atoms): 56 to 87 s each on 16 vCPUs (AMD EPYC).", "RPBE single point on a slab in our DFT code, with a search for lower electronic states, 2 runs (104 to 109 atoms): 132 to 144 s each on 16 vCPUs (Intel Xeon).", "rev-vdW-DF2 force constants of an adsorbate by finite differences in our DFT code (109 atoms): 553 s on 16 vCPUs (AMD EPYC)."]}